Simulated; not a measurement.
{"formula": "InSnO2F", "space_group": "P4mm", "property": "orbital make-up of the electronic states", "method": {"name": "r²SCAN+rVV10, with Löwdin's projections of the states", "program": "our DFT code", "known_error": "In our tests on 61 crystals, our DFT code and VASP agreed within 0.05 eV on a centre and 1 point on a share nine times in ten, but another choice of orbitals often changes a share by 10 to 60% of itself, and typically moves a centre by 0.1 eV, or by 0.3 for an early metal's d and 0.7 for a metal's p."}, "notes": ["Our DFT code projects the states on free atoms' orbitals, made orthogonal by Löwdin's method, and our own script averages over energy, so counts and shares are approximate.", "A shell's centre is the mean energy of the middle 80% of its filled states, over all its element's atoms, and its marks are the means around their 10% and 90% points. Its count includes its share of the bonds, so a formally empty shell has one too.", "What a shell has below the lowest energy that is counted, as in the 2s bands of N, O and F, is left out, so its count can be short.", "Energies are from the valence-band top, and states are counted down to −12 eV, or −17 for In 5s and Sn 5s. A shell may have gaps between its marks, so its centre is a mean and needn't be a level. Weight in a distant band can pull a mark far out, and the centre too.", "The shares of the highest filled and the lowest empty state are means over any states that are degenerate with them. Those within 0.3 eV can differ, since a flatter band nearby can outweigh that state.", "The rest of the states lies in shells that aren't named, such as most elements' outer s, or in no orbital, as between the atoms.", "These states are calculated without spin–orbit coupling, which would split In 5p and Sn 5p.", "The remaining notes are on the crystal's structure and ground state.", "The gap of an oxide of Zn, Cd, In or tetravalent Sn in r²SCAN+rVV10 is often half the real one."], "values": {"filled_shells": {"In 5s": {"electrons_per_atom": 0.5, "centre_eV": -5.94, "lower_mark_eV": -7.2, "upper_mark_eV": -3.4}, "In 5p": {"electrons_per_atom": 0.7, "centre_eV": -4.33, "lower_mark_eV": -6.3, "upper_mark_eV": -1.8}, "Sn 5s": {"electrons_per_atom": 1.6, "centre_eV": -3.93, "lower_mark_eV": -6.9, "upper_mark_eV": -0.3}, "Sn 5p": {"electrons_per_atom": 1.1, "centre_eV": -2.8, "lower_mark_eV": -5.1, "upper_mark_eV": -0.3}, "O 2p": {"electrons_per_atom": 4.9, "centre_eV": -3.32, "lower_mark_eV": -6.1, "upper_mark_eV": -1.4}, "F 2p": {"electrons_per_atom": 5.6, "centre_eV": -4.43, "lower_mark_eV": -6.0, "upper_mark_eV": -3.0}}, "shares_within_0.3_eV_of_the_valence_band_top_percent": {"O 2p": 34, "Sn 5s": 34, "Sn 5p": 20, "F 2p": 8, "In 5p": 2, "the rest": 1}, "shares_within_0.3_eV_of_the_conduction_band_bottom_percent": {"Sn 5p": 55, "In 5s": 10, "O 2p": 9, "F 2p": 6, "Sn 5s": 4, "In 5p": 3, "the rest": 14}, "shares_of_the_highest_filled_state_percent": {"Sn 5s": 36, "O 2p": 35, "Sn 5p": 21, "F 2p": 8, "the rest": 1}, "shares_of_the_lowest_empty_state_percent": {"Sn 5p": 59, "In 5s": 9, "O 2p": 7, "F 2p": 6, "Sn 5s": 3, "In 5p": 2, "the rest": 14}}, "structure": {"cell": {"a": 3.966, "c": 4.829}, "sites": [["In", "1a", 0, 0, 0], ["Sn", "1b", 0.5, 0.5, 0.3931], ["O", "2c", 0.5, 0, 0.1491], ["F", "1a", 0, 0, 0.5771]], "relaxed_in": "r²SCAN+rVV10", "starting_structure": "a calculated one from the Open Quantum Materials Database"}, "ground_state": {"method": "r²SCAN+rVV10", "program": "our DFT code", "energy_above_hull_meV_per_atom": 100, "magnetic_order": "none"}, "run_times": {"this_property": ["Our DFT code, r²SCAN+rVV10 single point with density of states (5 atoms, 245 k-points, 2,352-point k-mesh for the density of states): 22 s on 4 vCPUs (AMD EPYC)."]}}